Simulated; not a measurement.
{"formula": "La2GeI2", "space_group": "R-3m", "property": "phonon spectrum", "method": {"name": "harmonic phonons by finite displacements in r²SCAN+rVV10", "program": "The DFT code for the forces and phonopy 4.13 for the interpolation, with our own scripts for the force constants and sums", "known_error": "In our tests of r²SCAN on insulators without moments, the highest optical frequency at Γ, without any longitudinal shift, was typically 1.3% from the measured one (91 crystals) and the entropy at 298 K 1.2% (62), with nine in ten within about 6 and 4%, but one soft polar mode was 30% too low."}, "notes": ["The force constants are from frozen waves at 4 distinct wavevectors, on a superlattice that is at least 8 Å across.", "The LO–TO splitting is from Born charges and ε∞ found by perturbation theory with r²SCAN.", "The optical frequencies at Γ are without the shift of the longitudinal modes.", "The sums over the modes are given whether or not the crystal survives to each temperature, and leave out anharmonicity and thermal expansion.", "An instability between the calculated wavevectors could be missed, as could a weak one to a uniform strain.", "The Debye temperature is that of a Debye spectrum with the same mean frequency, and can lie far from the usual one, which rests on the sound waves.", "The dispersion's lines are in the reciprocal axes of the conventional cell, and run from Γ up to the wave that doubles the primitive cell. A point with * is interpolated, which is least sure for the lowest branches, and can make a real mode imaginary. At ζ = 0 the longitudinal modes have their shift for that direction. On a superlattice under 10 Å across, a low mode with * can be off by half or more, as one was in our test of HfVGe.", "Wavevectors q are in the reciprocal axes of the conventional cell.", "The values leave out spin–orbit coupling."], "caution": "Some of these results are doubtful; see the notes after them.", "structure": {"cell": {"a": 4.47, "c": 32.493}, "sites": [["La", "6c", 0, 0, 0.3851], ["Ge", "3a", 0, 0, 0], ["I", "6c", 0, 0, 0.2183]], "relaxed_in": "r²SCAN+rVV10", "starting_structure": "a measured one from the Crystallography Open Database"}, "values": {"has_imaginary_modes": false, "highest_frequency_cm-1": 194, "optical_frequencies_at_gamma_cm-1": [54, 54, 78, 78, 79, 98, 98, 112, 120, 120, 161, 181], "highest_longitudinal_frequency_at_gamma_cm-1": 194, "frequencies_at_zone_boundary_cm-1": {"q = (0, 0, 3/2)": [14, 14, 26, 51, 51, 70, 80, 80, 98, 98, 119, 120, 120, 161, 194], "q = (1/2, 0, 1/2)": [53, 55, 61, 69, 76, 81, 93, 98, 107, 109, 121, 126, 137, 151, 168], "q = (0, 1/2, 1)": [56, 58, 59, 67, 73, 80, 93, 97, 107, 110, 122, 126, 137, 150, 168]}, "dispersion_cm-1": {"(ζ, 0, 0)": {"ζ = 0": [0, 0, 0, 54, 54, 78, 79, 84, 98, 98, 112, 120, 161, 181, 182], "ζ = 3/8*": [54, 57, 57, 65, 74, 77, 91, 95, 102, 117, 124, 125, 139, 142, 179], "ζ = 3/4*": [45, 49, 54, 60, 68, 72, 86, 93, 103, 110, 124, 124, 139, 159, 190], "ζ = 9/8*": [28, 29, 39, 54, 59, 71, 80, 90, 96, 107, 118, 122, 150, 178, 182], "ζ = 3/2": [56, 58, 59, 67, 73, 80, 93, 97, 107, 110, 122, 126, 137, 150, 168]}, "(ζ, ζ, 0)": {"ζ = 0": [0, 0, 0, 54, 54, 78, 79, 84, 98, 98, 112, 120, 161, 181, 182], "ζ = 1/6*": [46, 55, 60, 66, 67, 68, 89, 97, 102, 112, 115, 133, 135, 156, 185], "ζ = 1/4*": [56, 62, 64, 68, 72, 73, 98, 100, 105, 114, 116, 133, 136, 146, 164], "ζ = 1/3*": [58, 61, 68, 70, 73, 75, 98, 102, 102, 124, 124, 126, 136, 147, 147], "ζ = 1/2": [56, 58, 59, 67, 73, 80, 93, 97, 107, 110, 122, 126, 137, 150, 168]}, "(0, 0, ζ)": {"ζ = 0": [0, 0, 0, 54, 54, 78, 78, 79, 98, 98, 116, 120, 120, 161, 194], "ζ = 3/8*": [5, 5, 9, 54, 54, 78, 78, 78, 98, 98, 116, 120, 120, 161, 194], "ζ = 3/4*": [9, 9, 17, 53, 53, 75, 79, 79, 98, 98, 118, 120, 120, 161, 194], "ζ = 9/8*": [13, 13, 23, 51, 51, 72, 79, 79, 98, 98, 119, 120, 120, 161, 194], "ζ = 3/2": [14, 14, 26, 51, 51, 70, 80, 80, 98, 98, 119, 120, 120, 161, 194]}}, "density_of_states": {"bin_width_cm-1": 10, "percent_of_modes": [0, 0, 1, 1, 2, 13, 13, 10, 3, 10, 10, 8, 7, 8, 5, 2, 2, 2, 2, 1]}, "mean_frequency_cm-1": 99, "mean_frequency_by_element_cm-1": {"La": 104, "Ge": 137, "I": 74}, "debye_temperature_of_the_mean_frequency_K": 190, "widest_gap_cm-1": 0, "zero_point_energy_meV_per_atom": 18.4, "vibrational_free_energy_meV_per_atom": {"50 K": 17, "100 K": 9, "200 K": -20, "298 K": -62, "600 K": -235, "1000 K": -524}, "vibrational_entropy_J_per_K_mol_atoms": {"50 K": 8.1, "100 K": 20.4, "200 K": 36.0, "298 K": 45.7, "600 K": 62.9, "1000 K": 75.6}, "isochoric_heat_capacity_J_per_K_mol_atoms": {"50 K": 13.6, "100 K": 20.8, "200 K": 23.8, "298 K": 24.4, "600 K": 24.8, "1000 K": 24.9}, "isochoric_specific_heat_at_298_K_J_per_g_K": 0.202, "mean_on_site_force_constant_N_per_m": {"La": 99, "Ge": 85, "I": 45}, "rms_displacement_along_one_axis_at_298_K_Å": {"La": 0.093, "Ge": 0.095, "I": 0.119}, "rms_displacement_along_one_axis_at_0_K_Å": {"La": 0.037, "Ge": 0.044, "I": 0.044}, "rms_displacement_by_axis_at_298_K_Å": {"La": {"c": 0.1, "perpendicular to c": 0.09}, "Ge": {"c": 0.099, "perpendicular to c": 0.093}, "I": {"c": 0.111, "perpendicular to c": 0.123}}}, "ground_state": {"method": "r²SCAN+rVV10", "program": "dft", "energy_above_hull_meV_per_atom": 0, "magnetic_order": "none"}, "notes_on_the_results": {"notes": ["The zone's boundary is listed only where a wave doubles the cell. The softest mode there has 49% of its kinetic energy on La, 39% on I and 13% on Ge, and moves the atoms mostly perpendicular to c.", "The spectrum has no gap wider than 6 cm⁻¹.", "The displacements are rough, since they rest on long waves that slide layers, chains or molecules past one another.", "The remaining notes are on the crystal's structure and ground state.", "At its size, the gap in r²SCAN+rVV10 is typically 20 to 40% too narrow, by our tests, and can be under half the real one."]}, "run_times": {"this_property": ["r²SCAN+rVV10 single point (5 atoms, 392 k-points): 16 s on 4 vCPUs (AMD EPYC).", "r²SCAN+rVV10 single point, 21 runs: from 17 s (5 atoms, 392 k-points) to 39 s (10 atoms, 196 k-points) on 16 vCPUs (AMD EPYC), summing to 10 min.", "r²SCAN DFPT permittivity and Born charges with their ground state (5 atoms, 338 k-points, further k-points of its own for the field's response): 34 s on 16 vCPUs (AMD EPYC).", "phonopy, phonon spectrum and thermal properties from given force constants (5 atoms): 2 s on 4 vCPUs (AMD EPYC).", "phonopy, phonon density of states from given force constants (5 atoms): 1 s on 4 vCPUs (AMD EPYC).", "phonopy, phonon dispersion from given force constants (5 atoms): 1 s on 4 vCPUs (AMD EPYC).", "Together these used 2.9 vCPU-hours."]}}